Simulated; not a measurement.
{"formula": "CdGaAlSe4", "space_group": "I-4", "property": "band gap", "method": {"name": "HSE06, without phonons or spin–orbit coupling, but for the values that name the coupling", "program": "dft", "known_error": "In our tests on 150 semiconductors to which it gave 1 to 4 eV, HSE06 missed the measured gap by 0.3 eV on average, and was up to about 1 eV too narrow in ionic ones."}, "notes": ["The change that spin–orbit coupling makes to the gap is from HSE06 made self-consistent with it.", "In our tests on 16 gaps under 4 eV, HSE06 with the coupling was 0.2 eV narrower than measured on average, and it can be 1 eV narrower in an ionic crystal."], "structure": {"cell": {"a": 5.775, "c": 10.701}, "sites": [["Cd", "2a", 0, 0, 0], ["Ga", "2b", 0, 0, 0.5], ["Al", "2c", 0, 0.5, 0.25], ["Se", "8g", 0.2275, 0.2373, 0.6393]], "relaxed_in": "r²SCAN+rVV10", "starting_structure": "a calculated one, made by putting other elements into a structure from the Materials Project or the Crystallography Open Database and relaxing it with the learned potential PET-OMat"}, "values": {"band_gap_eV": 2.67, "gap_type": "direct", "valence_top_at": "Γ", "conduction_bottom_at": "Γ", "least_direct_gap_eV": 2.67, "band_gap_with_spin_orbit_eV": 2.52, "least_direct_gap_with_spin_orbit_eV": 2.52}, "ground_state": {"method": "r²SCAN+rVV10", "program": "dft", "energy_above_hull_meV_per_atom": 1, "band_gap_eV": 2.19, "magnetic_order": "none"}, "run_times": {"this_property": ["HSE06 single point (7 atoms, 4×4×4 k-mesh): 11 s on 16 vCPUs (AMD EPYC).", "r²SCAN+SOC single point with band energies (7 atoms, 32 k-points, with a search for the band edges over many further k-points): 12 s on 16 vCPUs (Intel Xeon).", "HSE06+SOC single point (7 atoms, 4×4×4 k-mesh): 2.6 min on 16 vCPUs (Intel Xeon).", "r²SCAN single point, 2 runs (7 atoms): 9 s (4×4×4 k-mesh) and 18 s (245 k-points) on 4 vCPUs (Intel Xeon).", "r²SCAN single point with band energies, 2 runs (7 atoms, 4×4×4 k-mesh): 7 s (bands at 3 k-points) and 12 s (bands at 62 k-points) on 4 vCPUs.", "Together these used 51 vCPU-minutes."]}}